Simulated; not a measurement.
{"formula": "Ba2Cu(PO4)2", "space_group": "C2/m", "property": "phonon spectrum", "method": {"name": "harmonic phonons by finite displacements in r²SCAN", "program": "The DFT code for the forces and phonopy 4.13 for the interpolation, with our own scripts for the force constants and sums", "known_error": "In our tests of r²SCAN on magnetic insulators, mostly with a U, the highest optical frequency at Γ, without any longitudinal shift, was typically 1% from the measured one and at worst 35% (17 crystals), and the entropy, which lacks the spins' part, up to 22% too low (4)."}, "notes": ["The force constants are from frozen waves at 8 distinct wavevectors, on a superlattice that is at least 10 Å across.", "Its magnetic state has less symmetry than its space group, as has any distortion that comes with it, which can split modes, and where it makes two kinds of one named point, the softer is listed.", "The LO–TO splitting is from Born charges and ε∞ found by perturbation theory with PBEsol+U, on the crystal as relaxed in PBEsol+U, with a U of 7 eV on Cu, so the longitudinal modes and the highest frequency are less sure than the rest.", "The optical frequencies at Γ are without the shift of the longitudinal modes.", "The sums over the modes are given whether or not the crystal survives to each temperature, and leave out anharmonicity, thermal expansion and the spins' part.", "An instability between the calculated wavevectors could be missed, as could a weak one to a uniform strain.", "The Debye temperature is that of a Debye spectrum with the same mean frequency, and can lie far from the usual one, which rests on the sound waves.", "The dispersion's lines are in the reciprocal axes of the conventional cell, and run from Γ up to the wave that doubles the primitive cell. A point with * is interpolated, which is least sure for the lowest branches, and can make a real mode imaginary. At ζ = 0 the longitudinal modes have their shift for that direction. The moments make some equivalent directions unlike. Each line is only one of those, and its indices don't say which.", "Wavevectors q are in the reciprocal axes of the conventional cell.", "The remaining notes are on the crystal's structure and ground state.", "r²SCAN can choose the wrong magnetic order, or give one to a crystal that really has none."], "caution": "The crystal's structure or ground state is in some doubt; see the notes after the results.", "structure": {"cell": {"a": 12.198, "b": 5.144, "c": 6.894, "beta": 105.61}, "sites": [["Ba", "4i", 0.3261, 0, 0.2854], ["Cu", "2a", 0, 0, 0], ["P", "4i", 0.3673, 0, 0.7987], ["O", "4i", 0.2455, 0, 0.6585], ["O", "4i", 0.4539, 0, 0.6768], ["O", "8j", 0.1215, 0.256, 0.0624]], "relaxed_in": "r²SCAN", "starting_structure": "a calculated one from the Materials Project"}, "values": {"has_imaginary_modes": false, "highest_frequency_cm-1": 1155, "optical_frequencies_at_gamma_cm-1": [70, 87, 106, 110, 121, 125, 131, 143, 157, 167, 178, 210, 211, 218, 245, 273, 308, 324, 409, 423, 446, 464, 531, 550, 562, 567, 609, 611, 930, 931, 940, 942, 1008, 1042, 1094, 1112], "highest_longitudinal_frequency_at_gamma_cm-1": 1149, "frequencies_at_zone_boundary_cm-1": {"q = (0, 0, 1/2)": [42, 49, 51, 72, 101, 107, 114, 120, 126, 135, 138, 156, 171, 195, 217, 222, 226, 233, 270, 315, 332, 420, 422, 428, 464, 545, 547, 564, 571, 617, 617, 930, 931, 941, 942, 1042, 1051, 1108, 1122], "q = (1, 0, 1/2)": [45, 79, 80, 88, 99, 109, 110, 125, 138, 139, 147, 148, 160, 190, 210, 217, 226, 241, 269, 311, 327, 406, 419, 423, 469, 533, 548, 564, 576, 606, 632, 927, 933, 939, 942, 1001, 1062, 1100, 1155], "q = (1, 0, 0)": [50, 65, 70, 70, 99, 104, 110, 115, 129, 135, 144, 149, 157, 188, 212, 222, 224, 228, 277, 318, 333, 417, 419, 427, 469, 545, 552, 567, 567, 604, 623, 927, 933, 940, 943, 1020, 1053, 1115, 1134], "q = (1/2, 1/2, 0)": [52, 69, 76, 84, 99, 111, 111, 139, 140, 153, 154, 169, 186, 192, 212, 215, 245, 257, 295, 303, 325, 405, 415, 471, 475, 527, 561, 573, 579, 589, 607, 920, 927, 964, 1001, 1009, 1036, 1098, 1112], "q = (1/2, 1/2, 1/2)": [68, 86, 88, 95, 107, 120, 122, 134, 135, 148, 149, 173, 181, 191, 216, 218, 245, 257, 295, 305, 324, 394, 403, 472, 474, 526, 563, 568, 578, 598, 612, 922, 926, 963, 1006, 1010, 1034, 1089, 1126]}, "dispersion_cm-1": {"(ζ, 0, 0)": {"ζ = 0": [0, 0, 0, 70, 87, 106, 111, 121, 125, 136, 143, 157, 167, 191, 210, 218, 234, 245, 273, 308, 338, 409, 423, 447, 464, 549, 550, 562, 567, 609, 617, 930, 931, 940, 942, 1028, 1043, 1112, 1128], "ζ = 1/2*": [32, 39, 71, 74, 87, 100, 108, 116, 122, 143, 144, 157, 157, 190, 210, 220, 227, 239, 276, 313, 335, 412, 420, 438, 467, 547, 550, 564, 567, 606, 620, 928, 933, 940, 943, 1022, 1050, 1113, 1131], "ζ = 1": [50, 65, 70, 70, 99, 104, 110, 115, 129, 135, 144, 149, 157, 188, 212, 222, 224, 228, 277, 318, 333, 417, 419, 427, 469, 545, 552, 567, 567, 604, 623, 927, 933, 940, 943, 1020, 1053, 1115, 1134]}, "(0, ζ, 0)": {"ζ = 0": [0, 0, 0, 70, 87, 106, 111, 125, 126, 131, 154, 157, 167, 178, 210, 211, 218, 245, 273, 324, 357, 409, 423, 446, 469, 531, 550, 567, 572, 609, 611, 930, 939, 942, 1008, 1019, 1043, 1094, 1112], "ζ = 1/2*": [49, 65, 84, 88, 96, 105, 109, 138, 144, 151, 155, 169, 187, 191, 213, 217, 245, 257, 294, 306, 323, 404, 415, 471, 475, 527, 561, 573, 579, 589, 607, 920, 927, 964, 1002, 1007, 1040, 1096, 1112], "ζ = 1": [50, 65, 70, 70, 99, 104, 110, 115, 129, 135, 144, 149, 157, 188, 212, 222, 224, 228, 277, 318, 333, 417, 419, 427, 469, 545, 552, 567, 567, 604, 623, 927, 933, 940, 943, 1020, 1053, 1115, 1134]}, "(0, 0, ζ)": {"ζ = 0": [0, 0, 0, 70, 87, 106, 111, 121, 131, 143, 145, 157, 167, 185, 210, 218, 245, 245, 273, 308, 329, 409, 423, 447, 464, 547, 550, 562, 567, 609, 619, 930, 931, 942, 942, 1043, 1045, 1112, 1117], "ζ = 1/4*": [23, 30, 59, 63, 84, 107, 115, 123, 135, 136, 140, 157, 168, 189, 211, 221, 237, 240, 271, 312, 330, 412, 423, 439, 464, 545, 548, 563, 570, 612, 619, 930, 931, 941, 942, 1042, 1049, 1109, 1120], "ζ = 1/2": [42, 49, 51, 72, 101, 107, 114, 120, 126, 135, 138, 156, 171, 195, 217, 222, 226, 233, 270, 315, 332, 420, 422, 428, 464, 545, 547, 564, 571, 617, 617, 930, 931, 941, 942, 1042, 1051, 1108, 1122]}}, "density_of_states": {"bin_width_cm-1": 100, "percent_of_modes": [12, 24, 13, 6, 10, 11, 4, 0, 0, 10, 7, 3]}, "mean_frequency_cm-1": 430, "mean_frequency_by_element_cm-1": {"Ba": 104, "Cu": 214, "P": 633, "O": 488}, "debye_temperature_of_the_mean_frequency_K": 825, "widest_gap_cm-1": 288, "branch_groups": [{"branches": 18, "range_cm-1": [0, 257], "kinetic_energy_percent": {"O": 46, "Ba": 33, "Cu": 11}}, {"branches": 1, "range_cm-1": [266, 295], "kinetic_energy_percent": {"O": 71, "P": 20}}, {"branches": 2, "range_cm-1": [303, 357], "kinetic_energy_percent": {"O": 54, "Cu": 35}}, {"branches": 4, "range_cm-1": [394, 476], "kinetic_energy_percent": {"O": 96}}, {"branches": 4, "range_cm-1": [526, 579], "kinetic_energy_percent": {"O": 75, "P": 24}}, {"branches": 2, "range_cm-1": [589, 632], "kinetic_energy_percent": {"O": 77, "P": 20}}, {"branches": 6, "range_cm-1": [920, 1067], "kinetic_energy_percent": {"O": 72, "P": 28}}, {"branches": 2, "range_cm-1": [1089, 1155], "kinetic_energy_percent": {"O": 58, "P": 42}}], "zero_point_energy_meV_per_atom": 80.0, "vibrational_free_energy_meV_per_atom": {"50 K": 80, "100 K": 78, "200 K": 67, "298 K": 49, "600 K": -39, "1000 K": -209}, "vibrational_entropy_J_per_K_mol_atoms": {"50 K": 2.0, "100 K": 6.4, "200 K": 14.3, "298 K": 20.6, "600 K": 34.6, "1000 K": 46.3}, "isochoric_heat_capacity_J_per_K_mol_atoms": {"50 K": 4.0, "100 K": 8.8, "200 K": 14.2, "298 K": 17.5, "600 K": 22.0, "1000 K": 23.8}, "isochoric_specific_heat_at_298_K_J_per_g_K": 0.43, "mean_on_site_force_constant_N_per_m": {"Ba": 105, "Cu": 226, "P": 991, "O": 319}, "rms_displacement_along_one_axis_at_298_K_Å": {"Ba": 0.09, "Cu": 0.084, "P": 0.082, "O": 0.108}, "rms_displacement_along_one_axis_at_0_K_Å": {"Ba": 0.037, "Cu": 0.041, "P": 0.042, "O": 0.061}, "rms_displacement_by_axis_at_298_K_Å": {"Ba": {"a": 0.086, "b": 0.093, "c": 0.092}, "Cu": {"a": 0.085, "b": 0.072, "c": 0.097}, "P": {"a": 0.078, "b": 0.083, "c": 0.086}, "O": {"a": 0.098, "b": 0.114, "c": 0.113}}}, "ground_state": {"method": "r²SCAN", "program": "dft", "energy_above_hull_meV_per_atom": 0, "magnetic_order": "antiferromagnetic"}, "notes_on_the_results": {"notes": ["The zone's boundary is listed only where a wave doubles the cell. The softest mode there has 51% of its kinetic energy on Ba, 23% on O, 15% on Cu and 11% on P, and moves the atoms mostly along b.", "The forces are those of its calculated antiferromagnetic order at 0 K.", "The remaining notes are on the crystal's structure and ground state.", "Without a U, the gap in r²SCAN of a compound with moments on an open d shell can be several times too narrow."]}, "run_times": {"this_property": ["r²SCAN single point, 190 runs (spin-polarised): from 17 s (26 atoms, 64 k-points) to 72 s (52 atoms, 32 k-points) on 16 vCPUs (AMD EPYC), summing to 2.1 h.", "PBEsol+U single point, 3 runs (26 atoms, spin-polarised): from 8 s (24 k-points) to 19 s (108 k-points) on 16 vCPUs (AMD EPYC), summing to 38 s.", "PBEsol+U search for the lowest filling of the orbitals (26 atoms, 8 k-points, spin-polarised, light settings): 25 s on 4 vCPUs (AMD EPYC).", "PBEsol+U relaxation (26 atoms, 24 k-points, spin-polarised, 6 steps): 15 s on 16 vCPUs (AMD EPYC).", "PBEsol+U single point with band energies, 2 runs (26 atoms, 108 k-points, spin-polarised): 29 s (bands at 38 k-points) and 34 s (bands at 76 k-points) on 16 vCPUs (AMD EPYC).", "PBEsol+U DFPT permittivity and Born charges with their ground state (26 atoms, 48 k-points, 4×4×4 k-mesh for the field's response in a reduced basis, spin-polarised): 5.4 min on 16 vCPUs (AMD EPYC).", "phonopy, phonon spectrum and thermal properties from given force constants (13 atoms): 7 s on 4 vCPUs (Intel Xeon).", "phonopy, phonon density of states from given force constants (13 atoms): 4 s on 4 vCPUs (Intel Xeon).", "phonopy, phonon dispersion from given force constants (13 atoms): 2 s on 4 vCPUs (Intel Xeon).", "Together these used 35 vCPU-hours."]}}